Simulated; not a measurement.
{"formula": "Er5NiPb3", "space_group": "P6_3/mcm", "property": "surface energy and work function", "of": {"face": "(0 0 0 1)", "terminations": ["Er2Ni, with Er3Pb3 at 1.66 Å beneath it as cut", "Er3Pb3, with Er2Ni at 1.66 Å beneath it as cut"]}, "method": {"name": "r²SCAN on a slab", "program": "our DFT code", "known_error": "In our r²SCAN tests, work functions were 0.2 eV too low on average and up to 0.7 (37 faces of 16 crystals), and five elements' mean surface energies within 21% of measurement; compounds' are untested."}, "notes": ["The slab has no spin, so any moment that Ni would take up at the face is left out.", "The surface stress is rough: in our test on one face of a metal, it went from 0.8 to 1.9 N/m with the mesh and the thickness.", "The cut breaks 17.1 Er–Pb (3.21 to 3.63 Å), 11.4 Er–Er (3.32 to 3.89 Å), 4.3 Er–Ni (2.70 Å) and 4.3 Pb–Pb (3.77 Å) bonds per nm², for the two new faces together.", "The slab's two sides differ, so its energy and stress are their means, and any pair of numbers is in the order of the terminations.", "The slab is bare and stoichiometric. A learned potential (PET-OMat) chose its cut and starting positions, from which r²SCAN relaxed it, with its middle held. A reconstruction may have been missed, and no other thickness was tried.", "The values leave out spin–orbit coupling.", "The remaining notes are on the crystal's structure and ground state.", "Er is calculated as trivalent, with its 4f electrons held in the core, so their moment and levels are left out. Its PAW file is pslibrary's, regenerated with an added f projector that was set by agreement with VASP.", "The ground state's values with spin–orbit coupling are our DFT code's without it, plus the changes that VASP finds in r²SCAN, since our DFT code can't add it with our PAW files that hold 4f electrons in the core."], "caution": "Some of these results are doubtful; see the notes after them.", "values": {"mean_surface_energy_J_per_m2": 1.13, "work_function_eV": [2.59, 3.89], "mean_tensile_surface_stress_averaged_over_directions_N_per_m": 0.3, "outer_atoms_move_out_from_slab_middle_A": [{"Er": -0.07, "Ni": -0.49}, {"Er": -0.23, "Pb": -0.07}]}, "structure": {"cell": {"a": 9.007, "c": 6.637}, "sites": [["Er", "4d", "1/3", "2/3", 0], ["Er", "6g", 0.236, 0, 0.25], ["Ni", "2b", 0, 0, 0], ["Pb", "6g", 0.5997, 0, 0.25]], "relaxed_in": "r²SCAN", "starting_structure": "a calculated one from the Materials Project", "slab": {"atoms": 36, "thickness_A": 13.3, "surface_cell": {"a": 9.01, "b": 9.01, "gamma": 120.0}}}, "ground_state": {"method": "r²SCAN", "program": "our DFT code", "energy_above_hull_meV_per_atom": 11, "magnetic_order_without_4f_moments": "none"}, "notes_on_the_results": {"notes": ["Another cut of this face, which the learned potential puts about as low or lower, wasn't calculated to the end or failed a check."]}, "run_times": {"this_property": ["The learned potential PET-OMat, first guess at the structure, which DFT may not use (18 atoms): 9 s on 4 vCPUs (AMD EPYC).", "The learned potential PET-OMat, screening and relaxations of candidate slabs, 3 runs (at most 112 atoms): from 72 s (1 face) to 5.3 min (12 faces) on 16 vCPUs (AMD EPYC), summing to 9.6 min.", "Our DFT code, r²SCAN relaxation in a fixed cell, 4 runs (cell with vacuum): from 62 s (36 atoms, 16 k-points, 6 steps) to 18 min (108 atoms, 12 k-points, 7 steps) on 16 vCPUs (Intel Xeon), summing to 29 min.", "Our DFT code, r²SCAN single point, 8 runs: from 20 s (18 atoms, 360 k-points) to 16 min (108 atoms, 20 k-points, cell with vacuum) on 16 vCPUs (Intel Xeon), summing to 34 min.", "Together these used 19 vCPU-hours.", "These runs were for 4 cuts of its faces together."]}}